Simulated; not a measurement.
{"formula": "Zn3In2Te6", "space_group": "R3", "property": "Pockels effect", "method": {"name": "r²SCAN perturbation theory for χ⁽²⁾, the Raman tensors and the Born charges, and r²SCAN+rVV10 finite displacements for the vibrations at Γ, in a clamped cell at 0 K and at low optical frequency", "program": "The DFT code, with our own scripts for combining those by Veithen, Gonze and Ghosez's formula", "known_error": "In our tests on three crystals whose gaps in r²SCAN are under 1.5 eV, CdSe's r was 0.9 times the measured one, GaAs's 1.4 times, and CuCl's had the wrong sign."}, "notes": ["r is in Voigt's notation, with x along a and z along c. Symmetry gives the entries that aren't listed, and all change sign in the inverted crystal.", "Each largest value is over all polarisations of the light and directions of the field. The field's sense, which isn't given, is the one that makes r positive, and its parts' signs follow that.", "A field E changes the refractive index n by −n³rE/2.", "The values leave out spin–orbit coupling.", "The remaining notes are on the crystal's structure and ground state.", "The gap in r²SCAN+rVV10 is typically 20 to 30% too narrow, by our tests.", "With spin–orbit coupling a gap in r²SCAN+rVV10 is usually too narrow, so it needn't be nearer the real one than the gap without."], "structure": {"cell": {"a": 7.488, "c": 21.419}, "sites": [["Zn", "9b", 0.0026, 0.3141, 0], ["In", "3a", 0, 0, 0.1635], ["In", "3a", 0, 0, 0.4965], ["Te", "3a", 0, 0, 0.2959], ["Te", "3a", 0, 0, 0.6279], ["Te", "3a", 0, 0, 0.949], ["Te", "9b", 0.0006, 0.296, 0.7892]], "relaxed_in": "r²SCAN+rVV10", "starting_structure": "a calculated one, made by putting other elements into a structure from the Materials Project or the Crystallography Open Database and relaxing it with the learned potential PET-OMat"}, "values": {"largest_r_pm_per_V": 7.95, "largest_n3r_pm_per_V": 191, "largest_n3r_over_the_permittivity_along_the_field_pm_per_V": 16.0, "of_the_largest_r": {"light_polarised": "along c", "field": "along c", "electrons_part_pm_per_V": 7.04, "ions_part_pm_per_V": 0.9, "clamped_permittivity_along_the_field": 11.9, "vibrations_that_give_most": [{"frequency_cm-1": 57, "part_pm_per_V": 1.0, "kinetic_energy": "69% on Te, 19% on In and 12% on Zn"}, {"frequency_cm-1": 167, "part_pm_per_V": -0.43, "kinetic_energy": "51% on In and 45% on Te"}, {"frequency_cm-1": 200, "part_pm_per_V": 0.39, "kinetic_energy": "81% on Zn and 18% on Te"}]}, "r_pm_per_V": {"r33": -7.95, "r13": 2.73, "r51": 2.03, "r11": -0.44, "r41": 0.1, "r22": -0.03}, "electrons_parts_pm_per_V": {"r33": -7.04, "r13": 1.75, "r51": 1.77, "r11": -0.8, "r41": 0.0, "r22": 0.04}, "ions_parts_pm_per_V": {"r33": -0.9, "r13": 0.98, "r51": 0.26, "r11": 0.36, "r41": 0.1, "r22": -0.08}, "refractive_indices_for_light_polarised": {"across c": 2.903, "along c": 2.884}}, "ground_state": {"method": "r²SCAN+rVV10", "program": "dft", "energy_above_hull_meV_per_atom": 19, "magnetic_order": "none"}, "notes_on_the_results": {"notes": ["The electrons' response keeps r²SCAN's own gap, which is about 1.2 eV on its k-mesh, though a mesh can miss the band edges. The cell is clamped, as above its acoustic resonances, so the part that a piezoelectric strain adds is left out.", "The product n³r is largest for about the same light and field as r.", "The ratio of n³r to the clamped permittivity along the field is largest for about the same light and field as r."]}, "run_times": {"this_property": ["r²SCAN DFPT Raman tensors and χ⁽²⁾ with their ground state (11 atoms, 3×3×3 k-mesh, 7×7×7 k-mesh for the density and further k-points of its own for the field's response): 28 min on 16 vCPUs (Intel Xeon).", "r²SCAN+rVV10 finite-difference Γ-point phonons with their ground state (11 atoms, 81 k-points): 8.0 min on 4 vCPUs (Intel Xeon 6975P-C).", "r²SCAN DFPT permittivity and Born charges with their ground state (11 atoms, 81 k-points, 576-point k-mesh for the density and further k-points of its own for the field's response): 2.2 min on 16 vCPUs (Intel Xeon).", "Together these used 8.5 vCPU-hours."]}}